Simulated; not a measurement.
{"formula": "Cs2TlUI8", "space_group": "P-1", "property": "altermagnetism and spin splitting", "method": {"name": "r²SCAN+U (U = 1 eV on uranium)", "program": "dft", "known_error": "Its classing of a given order agreed with a second analysis for all 137 antiferromagnets in our tests, so it is as sure as the calculated order and structure."}, "notes": ["The values leave out spin–orbit coupling.", "The remaining notes are on the crystal's structure and ground state.", "The moments on uranium are the spins alone, without the orbital moment, which opposes the spin and is usually as large or larger. The real moments on uranium, and their order, may be quite different, or they may vanish.", "In our tests on UO₂, CeO₂ and CeF₃, the gap in r²SCAN+U was about 1 to 3 eV too narrow (against the measured gaps in Chen and Kaltsoyannis, J. Phys. Chem. C 126, 11426, 2022; Lukens et al., Chemical Science, 2023; and Itoh et al., Journal of Luminescence, 2009).", "r²SCAN+U can choose the wrong magnetic order, or give one to a crystal that really has none."], "caution": "The crystal's structure or ground state is in some doubt; see the notes after the results.", "structure": {"cell": {"a": 7.362, "b": 9.436, "c": 10.203, "alpha": 93.52, "beta": 112.23, "gamma": 103.48}, "sites": [["Cs", "2i", 0.1551, 0.5473, 0.7973], ["Tl", "1a", 0, 0, 0], ["U", "1b", 0, 0, 0.5], ["I", "2i", 0.2083, 0.8724, 0.3469], ["I", "2i", 0.255, 0.2971, 0.5196], ["I", "2i", 0.2726, 0.3558, 0.1186], ["I", "2i", 0.3009, 0.9759, 0.7839]], "relaxed_in": "r²SCAN+U (U = 1 eV on uranium)", "starting_structure": "a calculated one from the Alexandria database"}, "values": {"is_altermagnet": false, "largest_spin_moment_within_a_sphere_μB": 1.65}, "ground_state": {"method": "r²SCAN+U", "program": "dft", "energy_above_hull_meV_per_atom": 91, "magnetic_order": "antiferromagnetic"}, "notes_on_the_results": {"notes": ["In the calculated order, spins are opposed in all of the U–U pairs at 7.36 Å and in all at 9.44 Å. The real crystal's pattern can be another.", "It isn't an altermagnet, since a translation takes one spin's atoms to the other's, which makes the two spins' bands the same at every k-point. None of the orders that were searched is one.", "The remaining notes are on the crystal's structure and ground state.", "The ground state's band edges weren't searched for again with spin–orbit coupling, so its gap with that may be too wide."]}}